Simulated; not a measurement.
{"formula": "MoMn4Zn", "space_group": "F-43m", "property": "altermagnetism and spin splitting", "method": {"name": "r²SCAN", "program": "dft", "known_error": "Its classing of a given order agreed with a second analysis for all 137 antiferromagnets in our tests, so it is as sure as the calculated order and structure."}, "notes": ["The remaining notes are on the crystal's structure and ground state.", "r²SCAN can give a metal moments that are too large, or that the real one lacks, and can choose the wrong order."], "caution": "The crystal's structure or ground state is in some doubt; see the notes after the results.", "structure": {"cell": {"a": 6.763}, "sites": [["Mo", "4a", 0, 0, 0], ["Mn", "16e", 0.6237, 0.6237, 0.6237], ["Zn", "4c", 0.25, 0.25, 0.25]], "relaxed_in": "r²SCAN", "starting_structure": "a calculated one from the Alexandria database"}, "values": {"is_altermagnet": false, "largest_spin_moment_within_a_sphere_μB": 2.31, "best_other_order_less_best_altermagnet_meV_per_magnetic_atom": -28}, "ground_state": {"method": "r²SCAN", "program": "dft", "energy_above_hull_meV_per_atom": 241, "magnetic_order": "antiferromagnetic"}, "notes_on_the_results": {"notes": ["In the calculated order, spins are opposed in 2/3 of the Mn–Mn pairs at 2.37 Å and in none at 2.42 Å. The real crystal's pattern can be another.", "It isn't an altermagnet, since a translation takes one spin's atoms to the other's, which makes the two spins' bands the same at every k-point. Of the orders that were searched, the best altermagnet lies 28 meV per Mn higher. That compares the best order of each sort on the structure and k-points of the search's rougher runs, and so leaves out what each gains by relaxing.", "The remaining notes are on the crystal's structure and ground state.", "In its magnetic order, a distortion shifts atoms by up to 0.04 Å, which is averaged out in the structure that is given."]}}